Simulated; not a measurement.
{"formula": "C12H22O4", "space_group": "P-1", "property": "effective masses", "method": {"name": "r²SCAN+rVV10 without spin–orbit coupling or phonons, as the bare bands' conductivity masses, averaged over each edge's carriers at 300 K", "program": "The DFT code and BoltzTraP2 26.3.1"}, "notes": ["A carrier's mass is the harmonic mean over directions.", "The distance to the next band is the least at one k-point, among the states within 0.1 eV of the edge.", "A density-of-states mass gives the effective density of states at 300 K, and can lie under the conductivity mass where a band isn't parabolic.", "Values are capped at 50 mₑ. A heavier mass is only rough, and the interpolation's noise can make it far too light.", "The remaining notes are on the crystal's structure and ground state.", "In a crystal of molecules, the gap in r²SCAN+rVV10 was typically 35 to 45% narrower than by G₀W₀ in our tests."], "caution": "Some of these results are doubtful; see the notes after them.", "structure": {"cell": {"a": 7.984, "b": 9.381, "c": 9.328, "alpha": 68.2, "beta": 68.79, "gamma": 67.62}, "sites": [["C", "2i", -0.0047, 0.3184, 0.4674], ["C", "2i", 0.0699, 0.8261, 0.723], ["C", "2i", 0.1422, 0.2619, 0.3273], ["C", "2i", 0.1829, 0.5298, 0.128], ["C", "2i", 0.2085, 0.1052, 0.8569], ["C", "2i", 0.2758, 0.3706, 0.2295], ["C", "2i", 0.3111, 0.933, 0.9315], ["C", "2i", 0.3428, 0.2089, 0.7679], ["C", "2i", 0.3954, 0.0349, 0.2769], ["C", "2i", 0.4468, 0.4948, 0.2883], ["C", "2i", 0.4703, 0.8636, 0.8048], ["C", "2i", 0.4929, 0.865, 0.3556], ["H", "2i", -0.0214, 0.0569, 0.3576], ["H", "2i", 0.0632, 0.3288, 0.5437], ["H", "2i", 0.0837, 0.7688, 0.4631], ["H", "2i", 0.0896, 0.8426, 0.8248], ["H", "2i", 0.1014, 0.5657, 0.573], ["H", "2i", 0.0725, 0.6019, 0.2042], ["H", "2i", 0.0984, 0.1565, 0.9498], ["H", "2i", 0.205, 0.7607, 0.6594], ["H", "2i", 0.1226, 0.5114, 0.051], ["H", "2i", 0.1404, 0.1052, 0.7737], ["H", "2i", 0.2153, 0.8584, 0.992], ["H", "2i", 0.2685, 0.3292, 0.7084], ["H", "2i", 0.2878, 0.5933, 0.0543], ["H", "2i", 0.3698, 0.9301, 0.0223], ["H", "2i", 0.3365, 0.0365, 0.1864], ["H", "2i", 0.3935, 0.2234, 0.855], ["H", "2i", 0.3625, 0.6201, 0.2601], ["H", "2i", 0.3923, 0.7947, 0.4126], ["H", "2i", 0.4158, 0.8597, 0.7141], ["H", "2i", 0.4411, 0.5268, 0.818], ["H", "2i", 0.4556, 0.1351, 0.5504], ["H", "2i", 0.508, 0.4732, 0.3844], ["O", "2i", 0.063, 0.2621, 0.2138], ["O", "2i", 0.2452, 0.1042, 0.3947], ["O", "2i", 0.3351, 0.3882, 0.3463], ["O", "2i", 0.4318, 0.2956, 0.1212]], "relaxed_in": "r²SCAN+rVV10", "starting_structure": "a measured one from the Crystallography Open Database"}, "values": {"electron_mass_mₑ": 2.5, "electron_masses_by_direction_mₑ": {"at 3° from the normal to the ab plane": 1.5, "at 7° from a": 2.9, "at 16° from the normal to the ac plane": 5.0}, "electron_density_of_states_mass_mₑ": 3.1, "effective_density_of_conduction_states_at_300_K_per_cm3": 1.4e+20, "conduction_bottom_at": "Γ", "distance_to_the_next_conduction_band_eV": 0.26, "hole_mass_mₑ": "over 50", "hole_masses_by_direction_mₑ": {"at 17° from [11−1]": 29, "at 11° from [011]": "over 50", "at 17° from the normal to the bc plane": "over 50"}, "hole_density_of_states_mass_mₑ": 15, "effective_density_of_valence_states_at_300_K_per_cm3": 1.5e+21, "valence_top_at": "Γ", "distance_to_the_next_valence_band_eV": 0.07}, "ground_state": {"method": "r²SCAN+rVV10", "program": "dft", "energy_above_hull_meV_per_atom": 148, "magnetic_order": "none"}, "notes_on_the_results": {"notes": ["Holes, whose edge lies at Γ: 29.3 mₑ at 17° from [11−1], 56 at 11° from [011] and 190 at 17° from the normal to the bc plane, with a harmonic mean of 52. Their density-of-states mass, with all bands and valleys, is 15.5 mₑ. At the edge's own wavevector, the next band lies 0.15 eV lower. Among the states within 0.1 eV of the edge, that vertical distance falls to about 0.07 eV.", "The remaining notes are on the crystal's structure and ground state.", "Its volume ends 7% smaller than in the measured structure from which it began. The calculation leaves out thermal and zero-point expansion."], "on_the_method": {"known_error": "We have no test on crystals of molecules or on bands as narrow as its holes', whose masses depend strongly on the functional, and whose real carriers often hop as small polarons."}}, "run_times": {"this_property": ["r²SCAN+rVV10 single point with band energies, 6 runs (76 atoms, 3×3×3 k-mesh): from 11 s (bands at 1 k-point) to 1.8 min (bands at 320 k-points) on 16 vCPUs (Intel Xeon), summing to 6.1 min.", "BoltzTraP2, band interpolation and Boltzmann transport (76 atoms, 4 bands, 579 irreducible k-points): 4 s on 4 vCPUs (Intel Xeon).", "Together these used 98 vCPU-minutes."]}}